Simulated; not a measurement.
{"formula": "W3Mo5", "space_group": "Im-3m", "property": "electric field gradients and quadrupole couplings", "method": {"name": "r²SCAN", "program": "dft", "known_error": "In our tests on 74 crystals, 83 quadrupole couplings of various elements lay typically 10% from the measured ones, and within 25% four times in five, though small ones can be far off."}, "notes": ["The gradients are for atoms at rest. Vzz is the tensor's principal value of largest size. A coupling is the size of eQVzz/h, for the isotope's tabulated quadrupole moment Q (Stone, IAEA, INDC(NDS)-0833, 2021). A site's number counts its element's sites in the structure's order.", "Spin–orbit coupling is left out, which can move the gradients at and beside W. In our tests it moved some heavy elements' by next to nothing, and Bi's in Bi₂Se₃ by over half."], "caution": "Some of these results are doubtful; see the notes after them.", "values": {"sites": {"W": {"Vzz_1e21_V_per_m2": null}, "Mo1": {"Vzz_1e21_V_per_m2": 0.0}, "Mo2": {"Vzz_1e21_V_per_m2": 1.43, "asymmetry": 0.0, "Vzz_axis": "along ⟨111⟩ (towards a neighbouring Mo)", "isotope": "95Mo", "quadrupole_coupling_size_MHz": 0.763, "highest_NQR_line_MHz": 0.229}}}, "structure": {"cell": {"a": 6.315}, "sites": [["W", "6b", 0, 0.5, 0.5], ["Mo", "2a", 0, 0, 0], ["Mo", "8c", 0.25, 0.25, 0.25]], "relaxed_in": "r²SCAN", "starting_structure": "a calculated one from the Alexandria database"}, "ground_state": {"method": "r²SCAN", "program": "dft", "energy_above_hull_meV_per_atom": 6, "magnetic_order": "none"}, "notes_on_the_results": {"notes": ["In 10²¹ V/m², Vzz comes out as +0.8 (asymmetry 0.00) at W. That isn't given as a value, since it changes much with the k-points.", "At Mo2, a coarser mesh of k-points changes the gradient by 6%.", "By Löwdin's projections, Mo2's d orbitals hold 5.30 electrons, and dxy + dx²−y² − (dxz + dyz)/2 − dz² is +0.03, with z along the axis of Vzz. These counts move charge from anions to cations, so they compare only between sites with like neighbours, and to about 0.03 electron. A positive imbalance makes Vzz more positive, but uneven p orbitals, which aren't counted, often outweigh it."]}, "run_times": {"this_property": ["r²SCAN single point with electric field gradients, 2 runs (8 atoms): 14 s (12×12×12 k-mesh) and 20 s (15×15×15 k-mesh) on 4 vCPUs (Intel Xeon).", "r²SCAN single point (8 atoms, 9×9×9 k-mesh): 12 s on 4 vCPUs (Intel Xeon).", "Together these used 3.1 vCPU-minutes."]}}